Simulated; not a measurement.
{"formula": "BiGa2IrO8", "space_group": "Cmmm", "property": "orbital make-up of the electronic states", "method": {"name": "r²SCAN, with Löwdin's projections of the states", "program": "our DFT code", "known_error": "In our tests on 61 crystals, our DFT code and VASP agreed within 0.05 eV on a centre and 1 point on a share nine times in ten, but another choice of orbitals often changes a share by 10 to 60% of itself, and typically moves a centre by 0.1 eV, or by 0.3 for an early metal's d and 0.7 for a metal's p."}, "notes": ["Our DFT code projects the states on free atoms' orbitals, made orthogonal by Löwdin's method, and our own script averages over energy, so counts and shares are approximate.", "A shell's centre is the mean energy of the middle 80% of its filled states, over all its element's atoms, and its marks are the means around their 10% and 90% points. Its count includes its share of the bonds, so a formally empty shell has one too.", "What a shell has below the lowest energy that is counted, as in the 2s bands of N, O and F, is left out, so its count can be short.", "Energies are from the valence-band top, and states are counted down to −12 eV, or −17 for Bi 6s and Ga 4s. A shell may have gaps between its marks, so its centre is a mean and needn't be a level. Weight in a distant band can pull a mark far out, and the centre too.", "The shares of the highest filled and the lowest empty state are means over any states that are degenerate with them. Those within 0.3 eV can differ, since a flatter band nearby can outweigh that state.", "The rest of the states lies in shells that aren't named, such as most elements' outer s, or in no orbital, as between the atoms. Most metals' empty p shells aren't projected on, so their neighbours' counts and shares take in part of that weight.", "These states are calculated without spin–orbit coupling, which would split Bi 6p and Ir 5d.", "The remaining notes are on the crystal's structure and ground state.", "The magnetic orders were compared without spin–orbit coupling, which is strong on Ir, and can change which is lowest.", "r²SCAN can choose the wrong magnetic order, or give one to a crystal that really has none."], "caution": "The crystal's structure or ground state is in some doubt; see the notes after the results.", "structure": {"cell": {"a": 6.463, "b": 6.55, "c": 6.286}, "sites": [["Bi", "2a", 0, 0, 0], ["Ga", "4l", 0, 0.5, 0.2556], ["Ir", "2d", 0, 0, 0.5], ["O", "4g", 0.3195, 0, 0], ["O", "4h", 0.2997, 0, 0.5], ["O", "8n", 0, 0.1985, 0.2683]], "relaxed_in": "r²SCAN", "starting_structure": "a calculated one from the Alexandria database"}, "values": {"filled_shells": {"Bi 6s": {"electrons_per_atom": 1.1, "centre_eV": -9.46, "lower_mark_eV": -10.6, "upper_mark_eV": -3.7}, "Bi 6p": {"electrons_per_atom": 1.1, "centre_eV": -5.07, "lower_mark_eV": -7.1, "upper_mark_eV": -2.2}, "Ga 4s": {"electrons_per_atom": 0.5, "centre_eV": -6.69, "lower_mark_eV": -8.3, "upper_mark_eV": -3.7}, "Ga 4p": {"electrons_per_atom": 0.7, "centre_eV": -4.55, "lower_mark_eV": -7.0, "upper_mark_eV": -2.3}, "Ir 5d": {"electrons_per_atom": 6.3, "centre_eV": -4.2, "lower_mark_eV": -7.3, "upper_mark_eV": -0.4}, "O 2p": {"electrons_per_atom": 4.9, "centre_eV": -3.45, "lower_mark_eV": -6.8, "upper_mark_eV": -1.2}}, "shares_within_0.3_eV_of_the_valence_band_top_percent": {"O 2p": 60, "Ir 5d": 37, "Ga 4p": 1, "the rest": 2}, "shares_within_0.3_eV_of_the_conduction_band_bottom_percent": {"Ir 5d": 52, "O 2p": 42, "Ga 4s": 2, "Ga 4p": 1, "Bi 6p": 1, "the rest": 2}, "shares_of_the_highest_filled_state_percent": {"O 2p": 62, "Ir 5d": 36, "the rest": 1}, "shares_of_the_lowest_empty_state_percent": {"Ir 5d": 52, "O 2p": 40, "Ga 4s": 3, "Ga 4p": 1, "Bi 6p": 1, "the rest": 2}}, "ground_state": {"method": "r²SCAN", "program": "our DFT code", "energy_above_hull_meV_per_atom": 35, "magnetic_order": "antiferromagnetic"}, "notes_on_the_results": {"notes": ["The remaining notes are on the crystal's structure and ground state.", "Without a U, the gap in r²SCAN of a compound with moments on an open d shell can be several times too narrow."]}, "run_times": {"this_property": ["Our DFT code, r²SCAN single point with density of states (24 atoms, 5×5×5 k-mesh, 10×10×10 k-mesh for the density of states, spin-polarised): 48 s on 16 vCPUs (AMD EPYC)."]}}